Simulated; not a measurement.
{"formula": "MgRuBi", "space_group": "P4/nmm", "property": "Bader charges", "method": {"name": "r²SCAN, with Bader's analysis of the density", "program": "our DFT code", "known_error": "In our tests on over 100 crystals, our DFT code's and VASP's mean charges of an element differed by 0.01 e in the median, and by about 0.3 e at most, in perchlorates, where our DFT code's match a calculation with all the electrons."}, "notes": ["A Bader charge is not an oxidation state: in a salt it's usually smaller, and in an alloy it also counts how the atoms share the space.", "Our own script averages the atoms' charges, and gives any maximum of the density on a bond between two like atoms of a non-metal or metalloid to those atoms.", "Electrons between the atoms, as in an electride, count as an atom's unless the density has a maximum there.", "The values leave out spin–orbit coupling."], "values": {"mean_charges_e": {"Mg": 1.56, "Ru": -1.08, "Bi": -0.47}, "mean_basin_volumes_Å3": {"Mg": 6.6, "Ru": 22.5, "Bi": 33.3}}, "structure": {"origin_choice": 2, "cell": {"a": 4.449, "c": 6.304}, "sites": [["Mg", "2c", 0.25, 0.25, 0.2512], ["Ru", "2a", 0.75, 0.25, 0], ["Bi", "2c", 0.25, 0.25, 0.7358]], "relaxed_in": "r²SCAN", "starting_structure": "a calculated one from the Alexandria database"}, "ground_state": {"method": "r²SCAN", "program": "our DFT code", "energy_above_hull_meV_per_atom": 80, "magnetic_order": "none"}, "run_times": {"this_property": ["Our DFT code, r²SCAN single point with Bader charges (6 atoms, 720 k-points): 14 s on 4 vCPUs (AMD EPYC)."]}}